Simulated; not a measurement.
{"formula": "BaCrTeO6", "space_group": "C2", "property": "infrared spectrum", "method": {"name": "r²SCAN, from the harmonic vibrations at Γ and the Born charges, with those charges from Berry phases, and with the electronic permittivity in HSE06", "program": "dft", "known_error": "In our tests of r²SCAN on 200 measured infrared and Raman lines of 41 crystals, half of the frequencies were within 1.6% and nine in ten within 7%, soft ones worst, but no intensity was compared with a measurement; none of those tests was on a magnet."}, "notes": ["In our tests HSE06's electronic permittivity was 5% below the measured one in MnO, and 7 to 25% below PBEsol+U's in four oxides.", "By symmetry, the optical modes are 11A + 13B, seen in both Raman and infrared spectra.", "Only a few kinds of bond are examined in naming a mode's motion, so it may also stretch others.", "The magnetic order has less symmetry than the atoms, and the modes are averaged over its domains, so any splitting that it causes is left out.", "The lines are at their harmonic, transverse frequencies. Stability away from Γ wasn't calculated. Intensities are areas, averaged over directions and for a mole of the formula as it's written. A relative one has the largest as 100. Brackets give the direction of the field that is absorbed. Only the main shares of the kinetic energy are given.", "The values leave out spin–orbit coupling.", "The remaining notes are on the crystal's structure and ground state.", "r²SCAN can choose the wrong magnetic order, or give one to a crystal that really has none."], "caution": "Some of these results are doubtful; see the notes after them.", "values": {"infrared_active_lines": 24, "strongest_line_cm-1": 455, "its_intensity_km_per_mol": 1018, "total_intensity_km_per_mol": 6589, "highest_polar_longitudinal_frequency_cm-1": 741, "lines": [{"frequency_cm-1": 91, "symmetry": "A (∥ b)", "relative_intensity": 7, "raman_active": true, "kinetic_energy": "Ba 66%, Te 15%"}, {"frequency_cm-1": 92, "symmetry": "B (⊥ b)", "relative_intensity": 3, "raman_active": true, "kinetic_energy": "Ba 65%, Te 16%"}, {"frequency_cm-1": 117, "symmetry": "B (⊥ b)", "relative_intensity": 13, "raman_active": true, "kinetic_energy": "Ba 59%, O 27%"}, {"frequency_cm-1": 146, "symmetry": "B (⊥ b)", "relative_intensity": 28, "raman_active": true, "kinetic_energy": "O 90%"}, {"frequency_cm-1": 192, "symmetry": "B (⊥ b)", "relative_intensity": 2, "raman_active": true, "kinetic_energy": "Te 41%, Cr 37%, O 20%"}, {"frequency_cm-1": 218, "symmetry": "A (∥ b)", "relative_intensity": 1, "raman_active": true, "kinetic_energy": "O 97%"}, {"frequency_cm-1": 255, "symmetry": "B (⊥ b)", "relative_intensity": 5, "raman_active": true, "kinetic_energy": "O 79%"}, {"frequency_cm-1": 275, "symmetry": "A (∥ b)", "relative_intensity": 3, "raman_active": true, "kinetic_energy": "O 100%"}, {"frequency_cm-1": 305, "symmetry": "B (⊥ b)", "relative_intensity": 84, "raman_active": true, "kinetic_energy": "O 79%"}, {"frequency_cm-1": 330, "symmetry": "A (∥ b)", "relative_intensity": 39, "raman_active": true, "kinetic_energy": "O 80%, Te 19%"}, {"frequency_cm-1": 331, "symmetry": "B (⊥ b)", "relative_intensity": 0, "raman_active": true, "kinetic_energy": "Cr 41%, O 34%, Te 25%"}, {"frequency_cm-1": 380, "symmetry": "A (∥ b)", "relative_intensity": 0, "raman_active": true, "kinetic_energy": "Cr 60%, Te 23%, O 17%"}, {"frequency_cm-1": 411, "symmetry": "B (⊥ b)", "relative_intensity": 92, "raman_active": true, "kinetic_energy": "O 84%"}, {"frequency_cm-1": 455, "symmetry": "A (∥ b)", "relative_intensity": 100, "raman_active": true, "kinetic_energy": "O 89%", "motion": "stretches Cr–O"}, {"frequency_cm-1": 494, "symmetry": "B (⊥ b)", "relative_intensity": 74, "raman_active": true, "kinetic_energy": "O 76%, Cr 22%", "motion": "stretches Cr–O"}, {"frequency_cm-1": 496, "symmetry": "A (∥ b)", "relative_intensity": 30, "raman_active": true, "kinetic_energy": "O 98%", "motion": "stretches Cr–O"}, {"frequency_cm-1": 553, "symmetry": "A (∥ b)", "relative_intensity": 45, "raman_active": true, "kinetic_energy": "O 90%", "motion": "stretches Te–O"}, {"frequency_cm-1": 563, "symmetry": "B (⊥ b)", "relative_intensity": 8, "raman_active": true, "kinetic_energy": "O 95%", "motion": "stretches Te–O"}, {"frequency_cm-1": 599, "symmetry": "B (⊥ b)", "relative_intensity": 6, "raman_active": true, "kinetic_energy": "O 94%", "motion": "stretches Te–O and Cr–O"}, {"frequency_cm-1": 644, "symmetry": "A (∥ b)", "relative_intensity": 6, "raman_active": true, "kinetic_energy": "O 99%", "motion": "stretches Cr–O"}, {"frequency_cm-1": 651, "symmetry": "B (⊥ b)", "relative_intensity": 82, "raman_active": true, "kinetic_energy": "O 68%, Cr 20%", "motion": "stretches Te–O and Cr–O"}, {"frequency_cm-1": 684, "symmetry": "B (⊥ b)", "relative_intensity": 5, "raman_active": true, "kinetic_energy": "O 94%", "motion": "stretches Te–O"}, {"frequency_cm-1": 690, "symmetry": "A (∥ b)", "relative_intensity": 2, "raman_active": true, "kinetic_energy": "O 98%", "motion": "stretches Te–O"}, {"frequency_cm-1": 711, "symmetry": "A (∥ b)", "relative_intensity": 11, "raman_active": true, "kinetic_energy": "O 96%", "motion": "stretches Te–O"}]}, "structure": {"cell": {"a": 5.215, "b": 8.814, "c": 5.781, "beta": 91.28}, "sites": [["Ba", "2a", 0, 0, 0], ["Cr", "2b", 0, 0.6728, 0.5], ["Te", "2b", 0, 0.3308, 0.5], ["O", "4c", 0.1094, 0.4986, 0.6883], ["O", "4c", 0.1949, 0.1919, 0.6893], ["O", "4c", 0.1955, 0.7982, 0.6893]], "relaxed_in": "r²SCAN", "starting_structure": "a calculated one from the Alexandria database"}, "ground_state": {"method": "r²SCAN", "program": "dft", "energy_above_hull_meV_per_atom": 30, "magnetic_order": "antiferromagnetic"}, "notes_on_the_results": {"notes": ["The second strongest line, at 411 cm⁻¹, is 92% as strong as the strongest, so a small error could make them change places.", "The Born charges, as means over directions and each element's atoms, are 2.94 for Ba, 3.83 for Cr, 4.87 for Te and −1.94 for O. A line's dipole needn't follow from the mean Born charges, since their principal values run from 2.52 to 3.75 for Ba, from 2.32 to 5.03 for Cr, from 2.45 to 6.29 for Te and from −3.16 to −0.94 for O.", "The remaining notes are on the crystal's structure and ground state.", "Without a U, the gap in r²SCAN of a compound with moments on an open d shell can be several times too narrow."]}, "run_times": {"this_property": ["r²SCAN finite-difference Γ-point phonons with their ground state (18 atoms, 96 k-points, spin-polarised): 13 min on 16 vCPUs (AMD EPYC).", "r²SCAN single point with Berry-phase polarisation, 55 runs (18 atoms, 200 k-points, spin-polarised): 28 to 65 s each on 16 vCPUs (AMD EPYC), summing to 44 min.", "HSE06 single point (18 atoms, 45 k-points, spin-polarised): 83 s on 16 vCPUs (AMD EPYC).", "HSE06 DFPT permittivity and Born charges with their ground state (18 atoms, 45 k-points, further k-points of its own for the field's response, spin-polarised): 14 min on 32 vCPUs (Intel Xeon).", "Together these used 23 vCPU-hours."]}}